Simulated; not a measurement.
{"formula": "Na2Mn(SO4)2", "space_group": "C2/c", "property": "altermagnetism and spin splitting", "method": {"name": "r²SCAN+U (U = 1.7 eV on Mn)", "program": "dft", "known_error": "Its classing of a given order agreed with a second analysis for all 137 antiferromagnets in our tests, so it is as sure as the calculated order and structure."}, "notes": ["The remaining notes are on the crystal's structure and ground state.", "In our tests on oxides of divalent Mn or Ni, the gap in r²SCAN with a U was mostly too narrow, by up to 1.8 eV.", "r²SCAN+U can choose the wrong magnetic order, or give one to a crystal that really has none."], "structure": {"cell": {"a": 10.065, "b": 8.132, "c": 8.676, "beta": 116.68}, "sites": [["Na", "8f", 0.137, 0.0531, 0.4404], ["Mn", "4e", 0, 0.5789, 0.25], ["S", "8f", 0.1901, 0.2866, 0.1872], ["O", "8f", 0.1111, 0.1278, 0.1409], ["O", "8f", 0.1463, 0.3951, 0.0357], ["O", "8f", 0.1464, 0.2387, 0.731], ["O", "8f", 0.1543, 0.3689, 0.3173]], "relaxed_in": "r²SCAN+U (U = 1.7 eV on Mn)", "starting_structure": "a calculated one from the Materials Project"}, "values": {"is_altermagnet": false, "largest_spin_moment_within_a_sphere_μB": 4.28}, "ground_state": {"method": "r²SCAN+U", "program": "dft", "energy_above_hull_meV_per_atom": 1, "magnetic_order": "antiferromagnetic"}, "notes_on_the_results": {"notes": ["In the calculated order, spins are parallel out to 4.52 Å, and opposed in all of the Mn–Mn pairs at 5.68 Å and in all at 6.47 Å. The real crystal's pattern can be another.", "It isn't an altermagnet, since a translation takes one spin's atoms to the other's, which makes the two spins' bands the same at every k-point. None of the orders that were searched is one."]}}